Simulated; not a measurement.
{"formula": "Ti2Zn3In3", "space_group": "Pmmm", "property": "optical response and colour of a metal", "method": {"name": "r²SCAN", "program": "dft", "known_error": "In our tests on 21 metals, its reflectance near 633 nm missed the measured one by 4 percentage points in the median, but by 19 to 28 in copper, TiN and AuAl₂, and in an earlier test by 38 in VN."}, "notes": ["The spectrum is that of independent particles, without local fields or spin–orbit coupling. The free electrons' damping isn't calculated, but taken as 0.1 eV. The transitions between bands are smeared by 0.1 eV, and their lifetimes, which would smooth peaks and dips, are left out.", "A reflectance is a flat surface's at normal incidence, and the colour is that of its mirror reflection in daylight. They and ε are means over polarisations. The film is free-standing and has that mean ε, and the sunlight is AM1.5G. The sphere is far smaller than the wavelength, and a value for a range is a mean over photon energy. The dip is the lowest clear local minimum from 390 to 750 nm, and its place is only rough.", "The lowest plasmon is taken as the first energy at which ε₁ rises through zero with an ε₂ under 2, or under 5 if that zero is sharp. The strongest peak of energy loss can lie far higher. Over 8 eV ε₁ often grazes zero, so the plasmon can be many eV wide, and another zero could have counted. Its energy hasn't been tested against measurement."], "values": {"unscreened_plasma_energy_of_free_electrons_eV": 4.49, "least_unscreened_plasma_energy_over_polarisations_eV": 4.32, "polarisation_of_plasmon_and_onset": "none, as they are those of the mean ε", "lowest_plasmon_eV": 13.07, "interband_onset_eV": null, "reflectance_percent": {"450 nm": 41, "550 nm": 50, "633 nm": 52, "650 nm": 52}, "permittivity_at_633_nm": {"ε1": 6.2, "ε2": 23}, "dip_in_reflectance": {"wavelength_nm": 450, "reflectance_percent": 41}, "interband_ε2": {"0.5 eV": 11, "0.75 eV": 11, "1 eV": 14, "1.25 eV": 17, "1.5 eV": 22, "2 eV": 22, "3 eV": 15, "5 eV": 14}, "colour_CIELAB": {"L*": 76, "a*": 1, "b*": 9, "C*": 9}, "sunlight_absorbed_by_an_opaque_piece_percent": 49, "daylight_through_a_10_nm_film_percent": 24, "width_of_hyperbolic_range_eV": 0.0, "absorption_of_a_small_sphere_in_water_um2_per_um3": {"400 to 700 nm": 11, "700 to 1350 nm": 4.8}, "mean_interband_ε2_from_800_to_2500_nm": 15}, "structure": {"cell": {"a": 4.144, "b": 4.147, "c": 8.158}, "sites": [["Ti", "2q", 0, 0, 0.2451], ["Zn", "1e", 0, 0.5, 0], ["Zn", "2t", 0.5, 0.5, 0.2368], ["In", "1b", 0.5, 0, 0], ["In", "1d", 0.5, 0, 0.5], ["In", "1g", 0, 0.5, 0.5]], "relaxed_in": "r²SCAN", "starting_structure": "a guess, made by putting other elements into a known structure and scaling its cell"}, "ground_state": {"method": "r²SCAN", "program": "dft", "energy_above_hull_meV_per_atom": 25, "magnetic_order": "none"}, "notes_on_the_results": {"notes": ["The free electrons' plasma energy is 4.49 eV (4.5 along a, 4.6 along b and 4.3 along c). The mean ε₁ first rises through zero at 0.86 eV, but with an ε₂ of 15 that is too damped to count as a plasmon. The lowest zero that is sharp, or has little loss, is the plasmon at 13.07 eV.", "Up to 8 eV, the mean ε₂ of the transitions between bands has local peaks of 24 at 1.8 eV and 27 at 3.8 eV. It is already over 1 at 0.3 eV, the lowest energy that is looked at, so no onset is given. A clear window, in which it stays under 1 just above the plasmon, is looked for only where the plasmon lies under 5 eV.", "Between 0.5 and 5 eV, a small sphere of it in water absorbs with its most prominent peak at 2.46 eV, where its cross-section for each volume is 15 μm² per μm³ and ε is 4.2 + 13i for the polarisation that absorbs most. By 5 eV that cross-section has risen further, to 33. The sphere's plasmon needs ε₁ near −3.5 and a small ε₂.", "From 0.84 eV to 0.89 eV, ε₁ is negative for one polarisation and positive for another, and that is the widest of several such stretches. But to count as hyperbolic it has to be larger in size than ε₂ in both, and no such range is 0.05 eV wide. Within that stretch it comes nearest at 0.87 eV, where ε is 1.4 + 15i along a, −1.5 + 14i along b and 2.3 + 17i along c."]}, "run_times": {"this_property": ["r²SCAN single point with independent-particle optics (8 atoms, 448 k-points, 224-point k-mesh for the optics, 104 bands, k·p interpolation between the k-points): 78 s on 4 vCPUs (AMD EPYC)."]}}